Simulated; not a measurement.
{"material": "amorphous La₂Sr₂O₅ on monolayer MoS₂", "family": "amorphous insulators on monolayer channels", "design": {"channel": "MoS2", "host": "La", "guest": "Sr", "share": 0.5, "nitrogen": 0}, "what": "one periodic stack of amorphous La₂Sr₂O₅ and monolayer MoS₂, with two interfaces", "formula": "La24Mo12Sr24H8O64S24", "method": "A stack is periodic, with one perfect trigonal prismatic sheet of 12 formula units between the two faces of a film of the insulator. The film was melted and quenched alone by the learned potential PET-MAD, with every mass set to 25 u, and four hydrogens on each face, which extra anions balance (two H₂O in an oxide). Restraints kept it within 21 Å, the anions apart, and each hydrogen on an anion near its face. That potential, with D3's dispersion, laid the sheet on the film and set the stack's height. Then r²SCAN+rVV10 relaxed its atoms for up to about eight steps at Γ, and r²SCAN at one other k-point lined up the sheet and the film's middle by the potentials at their atoms. The insulator's edges are medians over 6 cells of the glass alone, which PET-MAD quenched and r²SCAN relaxed. They are from PBE0 with 1/ε∞ of exact exchange, in one snapshot of PET-MAD's zero-point and 300 K vibrations. The sheet is cut from the 2H crystal, as r²SCAN+rVV10 relaxes that. Its edges are the free sheet's in HSE06, each moved as spin–orbit coupling moves r²SCAN's. The code is our DFT code, but for the crystal, the spin–orbit shifts and the glass's ε∞, which are VASP's.", "check_against_measurements": {"summary": "This method failed its check, against 20 barriers for holes by photoemission on MoS₂ and WS₂ of one or more layers. A change of insulator was 1.31 eV off (root mean square), where 0.5 was allowed and predicting no change gives 1.28. The values were 1.0 eV off, and the worst, one each of TiO₂ and ZnO, 2.5 eV. Three changes of channel on silica were 0.95 eV off, against 0.57. Six conduction edges by internal photoemission were from 0.4 eV too low to 1.4 eV too high. These figures are from before hydrogen was tethered to the anions in the melt. The channel's gap, which the barrier for electrons subtracts, is unchecked, as are the density, the permittivity and the bonds.", "properties": {}}, "caveats": ["The barriers rest on the dipoles of the film's faces, which the potential and the assumed amount of hydrogen set, and the standard errors leave that out. The potential feels no long-range field, and nothing keeps a film unpolarised. So a stack's barriers are for the film's middle, between faces whose own can differ by 2 eV. An insulator that is grown on a sheet may meet it quite differently, and its screening of the sheet's gap isn't included.", "A stack has a gap if r²SCAN gives it over 0.3 eV at its one k-point. The others are averaged in, and the mean is unsound if they are the majority.", "By our own rule, a cell is partly crystallised if its cations' strongest Bragg peak is over half a perfect crystal's. Glassy ones have 0.15 to 0.4 of it, and some lie between.", "The hybrid's gaps of these glasses can miss those of real films by about 2 eV either way. Silica's is 9.9 eV against a measured 8.9 (Afanas'ev and Stesmans, 2000).", "The quick quench leaves defects in some films, such as molecules of water, or silicon with under four anions."], "this_stack": {"electron_barrier_ev": null, "hole_barrier_ev": null, "r2scan_gap_at_one_k_point_ev": 0.105}, "mean_of_all_stacks": {"electron_barrier_ev": null, "hole_barrier_ev": null, "percent_with_a_gap": 12.5}, "partly_crystallised": false, "strongest_bragg_peak_of_the_cations": 0.22, "closest_pair_across_without_hydrogen": {"atoms": "S–O", "angstrom": 2.93}, "hydrogens_on_no_anion": 0, "oxygens_with_two_or_more_hydrogens": 0, "quench_ps": 14.7, "structure_from_learned_potential": {"lattice_angstrom": [[11.0, 0.0, 0.0], [-5.5, 9.526, 0.0], [0.0, 0.0, 26.873]], "sites_fractional": [["Mo", 0.1507, 0.6571, 0.0565], ["S", 0.8183, 0.3243, 0.9977], ["S", 0.819, 0.3259, 0.1116], ["Mo", 0.3179, 0.9893, 0.0564], ["S", 0.9849, 0.6579, 0.9982], ["S", 0.9849, 0.657, 0.1142], ["Mo", 0.1503, 0.1554, 0.0566], ["S", 0.8162, 0.8226, 0.999], ["S", 0.8189, 0.8248, 0.115], ["Mo", 0.3144, 0.4865, 0.0578], ["S", 0.9842, 0.1547, 0.9983], ["S", 0.984, 0.1568, 0.1145], ["Mo", 0.4834, 0.8247, 0.0574], ["S", 0.1504, 0.49, 0.9992], ["S", 0.1481, 0.4895, 0.1145], ["Mo", 0.4838, 0.3216, 0.0566], ["S", 0.1513, 0.9897, 0.9986], ["S", 0.1516, 0.9895, 0.1143], ["Mo", 0.6527, 0.6562, 0.0579], ["S", 0.3168, 0.3226, 0.9988], ["S", 0.3162, 0.32, 0.1146], ["Mo", 0.8183, 0.99, 0.0568], ["S", 0.4827, 0.654, 0.0023], ["S", 0.4836, 0.6578, 0.115], ["Mo", 0.6504, 0.1562, 0.0554], ["S", 0.3171, 0.822, 0.9988], ["S", 0.3167, 0.8239, 0.1148], ["Mo", 0.8184, 0.492, 0.0559], ["S", 0.4831, 0.1559, 0.9979], ["S", 0.4853, 0.1558, 0.1141], ["Mo", 0.9843, 0.8231, 0.0565], ["S", 0.6499, 0.4901, 0.9991], ["S", 0.6518, 0.4881, 0.1148], ["Mo", 0.9847, 0.3222, 0.0558], ["S", 0.6517, 0.9879, 0.9988], ["S", 0.6521, 0.9918, 0.1144], ["O", 0.8008, 0.5528, 0.8009], ["O", 0.4531, 0.0061, 0.348], ["O", 0.1466, 0.0521, 0.5195], ["Sr", 0.2785, 0.0904, 0.3745], ["Sr", 0.2828, 0.5861, 0.2276], ["La", 0.7159, 0.0866, 0.5425], ["Sr", 0.5871, 0.4278, 0.3697], ["O", 0.3539, 0.2124, 0.7631], ["O", 0.2963, 0.4933, 0.6834], ["O", 0.7375, 0.3215, 0.5624], ["O", 0.8394, 0.2598, 0.3099], ["Sr", 0.5863, 0.8847, 0.3439], ["La", 0.7778, 0.6599, 0.6857], ["O", 0.7126, 0.6989, 0.3586], ["O", 0.758, 0.9318, 0.2816], ["O", 0.6519, 0.4138, 0.2814], ["La", 0.8935, 0.291, 0.3916], ["Sr", 0.5533, 0.1512, 0.2758], ["La", 0.5809, 0.7653, 0.8985], ["O", 0.2385, 0.6893, 0.5625], ["O", 0.4899, 0.716, 0.821], ["O", 0.9827, 0.6428, 0.4965], ["O", 0.0018, 0.2213, 0.794], ["O", 0.3274, 0.0503, 0.2396], ["O", 0.2174, 0.1944, 0.8625], ["Sr", 0.1064, 0.7056, 0.6397], ["O", 0.1631, 0.53, 0.7845], ["O", 0.9294, 0.7837, 0.6207], ["O", 0.797, 0.0327, 0.3939], ["La", 0.6423, 0.7235, 0.4408], ["O", 0.1214, 0.5255, 0.3909], ["O", 0.1369, 0.3565, 0.2617], ["La", 0.2789, 0.6205, 0.4573], ["O", 0.075, 0.1497, 0.6888], ["O", 0.8024, 0.947, 0.8582], ["La", 0.7935, 0.3344, 0.648], ["O", 0.4787, 0.7956, 0.4266], ["La", 0.1954, 0.8656, 0.5206], ["O", 0.8079, 0.452, 0.4027], ["O", 0.8613, 0.2356, 0.4795], ["La", 0.0714, 0.3554, 0.7197], ["O", 0.9346, 0.8111, 0.7421], ["O", 0.6021, 0.5589, 0.5048], ["O", 0.0536, 0.0489, 0.27], ["O", 0.2162, 0.8855, 0.7991], ["O", 0.0413, 0.4261, 0.6235], ["O", 0.273, 0.9844, 0.6255], ["La", 0.7896, 0.006, 0.67], ["Sr", 0.2566, 0.7575, 0.3391], ["Sr", 0.474, 0.195, 0.5888], ["Sr", 0.6504, 0.6755, 0.2708], ["O", 0.3167, 0.5497, 0.8959], ["Sr", 0.3479, 0.3335, 0.4857], ["O", 0.0833, 0.8489, 0.3395], ["Sr", 0.7391, 0.7409, 0.8005], ["O", 0.3132, 0.2966, 0.5964], ["La", 0.1118, 0.8723, 0.2476], ["Sr", 0.3522, 0.9978, 0.7224], ["O", 0.8859, 0.0435, 0.5865], ["O", 0.4914, 0.9477, 0.8855], ["Sr", 0.4157, 0.4381, 0.8355], ["La", 0.1034, 0.0611, 0.6094], ["Sr", 0.2834, 0.2437, 0.2406], ["O", 0.4624, 0.4956, 0.2183], ["O", 0.0269, 0.5853, 0.8638], ["O", 0.6549, 0.6203, 0.8822], ["La", 0.0289, 0.665, 0.776], ["La", 0.0494, 0.3845, 0.8557], ["La", 0.9652, 0.0641, 0.4699], ["O", 0.6905, 0.8947, 0.7433], ["O", 0.601, 0.3543, 0.6689], ["O", 0.6068, 0.765, 0.6393], ["La", 0.9823, 0.6909, 0.4129], ["La", 0.9117, 0.1537, 0.2505], ["Sr", 0.741, 0.7575, 0.5653], ["O", 0.3992, 0.6509, 0.3064], ["Sr", 0.7045, 0.4164, 0.4862], ["Sr", 0.3864, 0.0959, 0.8471], ["O", 0.824, 0.2143, 0.7153], ["O", 0.3947, 0.5062, 0.4196], ["O", 0.1349, 0.6734, 0.2597], ["O", 0.7515, 0.2279, 0.2153], ["O", 0.8162, 0.2938, 0.8502], ["O", 0.5494, 0.1089, 0.7766], ["Sr", 0.9919, 0.4478, 0.5334], ["Sr", 0.4957, 0.0235, 0.4387], ["La", 0.9207, 0.9453, 0.347], ["O", 0.726, 0.9021, 0.5016], ["O", 0.3681, 0.2994, 0.3251], ["La", 0.4512, 0.6938, 0.7299], ["Sr", 0.0967, 0.0638, 0.7771], ["La", 0.2681, 0.4873, 0.5969], ["O", 0.1036, 0.1808, 0.3979], ["O", 0.2343, 0.8395, 0.4392], ["Sr", 0.8928, 0.4739, 0.258], ["O", 0.4813, 0.2443, 0.4393], ["La", 0.2572, 0.4193, 0.3465], ["La", 0.6205, 0.3443, 0.7646], ["La", 0.7763, 0.4813, 0.8816], ["O", 0.5635, 0.5462, 0.7436], ["O", 0.2022, 0.4304, 0.5138], ["O", 0.3203, 0.7806, 0.6912], ["O", 0.858, 0.6803, 0.2289], ["Sr", 0.3781, 0.3358, 0.6882], ["O", 0.9154, 0.553, 0.6968], ["Sr", 0.4405, 0.8633, 0.6121], ["La", 0.7407, 0.0937, 0.7982], ["O", 0.9153, 0.8538, 0.4342], ["O", 0.4635, 0.0066, 0.5315], ["Sr", 0.2853, 0.7375, 0.8507], ["O", 0.6499, 0.0821, 0.6287], ["O", 0.5609, 0.3358, 0.8477], ["H", 0.7233, 0.2116, 0.1811], ["H", 0.4969, 0.4984, 0.1853], ["H", 0.5929, 0.4194, 0.256], ["H", 0.8368, 0.6725, 0.1939], ["H", 0.8797, 0.9978, 0.8805], ["H", 0.2918, 0.5174, 0.9296], ["H", 0.5217, 0.9981, 0.9165], ["H", 0.1841, 0.1741, 0.8962]]}, "structure_after_r2scan": {"lattice_angstrom": [[11.0, 0.0, 0.0], [-5.5, 9.526, 0.0], [0.0, 0.0, 26.873]], "sites_fractional": [["Mo", 0.1298, 0.6618, 0.0567], ["S", 0.7961, 0.3277, 0.9974], ["S", 0.797, 0.3322, 0.1119], ["Mo", 0.2963, 0.9951, 0.0576], ["S", 0.965, 0.6643, 0.9977], ["S", 0.9626, 0.6608, 0.1139], ["Mo", 0.1284, 0.1602, 0.0578], ["S", 0.7953, 0.8284, 0.9995], ["S", 0.797, 0.8283, 0.1159], ["Mo", 0.2936, 0.4927, 0.0585], ["S", 0.9624, 0.1597, 0.9991], ["S", 0.9619, 0.1624, 0.1158], ["Mo", 0.462, 0.8298, 0.0582], ["S", 0.1298, 0.4944, 0.999], ["S", 0.1265, 0.4942, 0.1155], ["Mo", 0.4625, 0.327, 0.0574], ["S", 0.1301, 0.9957, 0.9992], ["S", 0.129, 0.9934, 0.116], ["Mo", 0.63, 0.6615, 0.0581], ["S", 0.2947, 0.327, 0.9999], ["S", 0.295, 0.3255, 0.116], ["Mo", 0.7957, 0.9948, 0.058], ["S", 0.4603, 0.6602, 0.0023], ["S", 0.462, 0.6623, 0.1163], ["Mo", 0.6281, 0.1618, 0.0562], ["S", 0.2969, 0.829, 0.9992], ["S", 0.2942, 0.828, 0.1161], ["Mo", 0.7965, 0.4967, 0.055], ["S", 0.4608, 0.1611, 0.9985], ["S", 0.4632, 0.1611, 0.1158], ["Mo", 0.9629, 0.8286, 0.0569], ["S", 0.6265, 0.4948, 0.9986], ["S", 0.6323, 0.4941, 0.1146], ["Mo", 0.9629, 0.328, 0.0563], ["S", 0.6296, 0.9936, 0.9997], ["S", 0.6295, 0.9975, 0.1158], ["O", 0.814, 0.5579, 0.8044], ["O", 0.4489, 0.004, 0.3458], ["O", 0.1565, 0.0558, 0.5171], ["Sr", 0.28, 0.0787, 0.3818], ["Sr", 0.2842, 0.5814, 0.2307], ["La", 0.7211, 0.0865, 0.5417], ["Sr", 0.5858, 0.4238, 0.3719], ["O", 0.3687, 0.2225, 0.7678], ["O", 0.309, 0.4965, 0.6817], ["O", 0.7392, 0.3234, 0.5651], ["O", 0.8278, 0.2399, 0.3105], ["Sr", 0.5895, 0.8904, 0.339], ["La", 0.7922, 0.6886, 0.6873], ["O", 0.7277, 0.6977, 0.3586], ["O", 0.7603, 0.9259, 0.2791], ["O", 0.651, 0.4192, 0.2819], ["La", 0.8985, 0.2863, 0.3921], ["Sr", 0.5491, 0.156, 0.2762], ["La", 0.5866, 0.7642, 0.8997], ["O", 0.2401, 0.6771, 0.5611], ["O", 0.506, 0.7168, 0.8225], ["O", 0.9886, 0.6382, 0.4958], ["O", 0.0143, 0.2223, 0.7927], ["O", 0.332, 0.0529, 0.2282], ["O", 0.2258, 0.1974, 0.8651], ["Sr", 0.1114, 0.7048, 0.6398], ["O", 0.181, 0.5359, 0.7831], ["O", 0.9413, 0.7967, 0.621], ["O", 0.7858, 0.0195, 0.3954], ["La", 0.646, 0.7279, 0.4377], ["O", 0.1273, 0.5182, 0.3909], ["O", 0.1345, 0.3525, 0.2615], ["La", 0.2786, 0.6123, 0.4582], ["O", 0.0999, 0.1591, 0.6875], ["O", 0.8059, 0.9483, 0.8613], ["La", 0.7892, 0.3296, 0.6499], ["O", 0.4711, 0.785, 0.419], ["La", 0.2032, 0.8636, 0.5197], ["O", 0.8136, 0.4503, 0.3978], ["O", 0.8495, 0.2427, 0.4777], ["La", 0.082, 0.358, 0.7171], ["O", 0.9513, 0.8197, 0.7456], ["O", 0.6188, 0.5614, 0.4996], ["O", 0.0551, 0.0464, 0.2681], ["O", 0.2308, 0.8878, 0.7961], ["O", 0.0426, 0.4226, 0.6265], ["O", 0.2704, 0.9645, 0.6161], ["La", 0.8009, 0.0077, 0.6665], ["Sr", 0.262, 0.7516, 0.3435], ["Sr", 0.4775, 0.1814, 0.5881], ["Sr", 0.6538, 0.6694, 0.2723], ["O", 0.3251, 0.5468, 0.8965], ["Sr", 0.3628, 0.3346, 0.4901], ["O", 0.0887, 0.8495, 0.3393], ["Sr", 0.7493, 0.7407, 0.8031], ["O", 0.3299, 0.2977, 0.5947], ["La", 0.117, 0.8699, 0.2503], ["Sr", 0.3847, 0.0142, 0.7187], ["O", 0.9, 0.047, 0.5816], ["O", 0.4836, 0.9404, 0.8921], ["Sr", 0.425, 0.4329, 0.8343], ["La", 0.1149, 0.0615, 0.6067], ["Sr", 0.2824, 0.2417, 0.2426], ["O", 0.4631, 0.4923, 0.2154], ["O", 0.0431, 0.5894, 0.8651], ["O", 0.6696, 0.6255, 0.888], ["La", 0.04, 0.6702, 0.7747], ["La", 0.0657, 0.3877, 0.8532], ["La", 0.9716, 0.0658, 0.4724], ["O", 0.7071, 0.8882, 0.7407], ["O", 0.5648, 0.2742, 0.6757], ["O", 0.6237, 0.7663, 0.6381], ["La", 0.9808, 0.6901, 0.4129], ["La", 0.9092, 0.1501, 0.2501], ["Sr", 0.7543, 0.7563, 0.5617], ["O", 0.4083, 0.6456, 0.3057], ["Sr", 0.7145, 0.408, 0.4842], ["Sr", 0.3963, 0.0974, 0.8456], ["O", 0.832, 0.2096, 0.7142], ["O", 0.3974, 0.4965, 0.4202], ["O", 0.1396, 0.6707, 0.2619], ["O", 0.7559, 0.2411, 0.216], ["O", 0.8308, 0.2907, 0.8541], ["O", 0.5635, 0.1096, 0.7807], ["Sr", 0.9943, 0.4462, 0.5356], ["Sr", 0.5104, 0.018, 0.4378], ["La", 0.926, 0.9481, 0.3473], ["O", 0.7255, 0.8994, 0.5003], ["O", 0.3665, 0.2816, 0.3267], ["La", 0.4607, 0.6938, 0.7283], ["Sr", 0.1119, 0.0673, 0.7754], ["La", 0.2667, 0.4774, 0.5962], ["O", 0.0909, 0.1801, 0.3947], ["O", 0.2391, 0.8389, 0.4371], ["Sr", 0.8954, 0.4744, 0.2694], ["O", 0.487, 0.2375, 0.4402], ["La", 0.2566, 0.4071, 0.3492], ["La", 0.6339, 0.3474, 0.7651], ["La", 0.7912, 0.4806, 0.8828], ["O", 0.5769, 0.5438, 0.7421], ["O", 0.1968, 0.4145, 0.5126], ["O", 0.3328, 0.7853, 0.6901], ["O", 0.8688, 0.6825, 0.2288], ["Sr", 0.3844, 0.332, 0.6887], ["O", 0.9039, 0.5524, 0.697], ["Sr", 0.4466, 0.8525, 0.6087], ["La", 0.7571, 0.0929, 0.796], ["O", 0.9284, 0.8641, 0.4344], ["O", 0.4712, 0.9956, 0.5293], ["Sr", 0.2979, 0.741, 0.8478], ["O", 0.6561, 0.0741, 0.6267], ["O", 0.574, 0.3374, 0.8508], ["H", 0.7206, 0.2371, 0.1831], ["H", 0.5102, 0.493, 0.1851], ["H", 0.5888, 0.4173, 0.2561], ["H", 0.8396, 0.6585, 0.1947], ["H", 0.8943, 0.0052, 0.8779], ["H", 0.2966, 0.5047, 0.9289], ["H", 0.56, 0.0229, 0.9071], ["H", 0.1917, 0.1747, 0.8988]]}, "definitions": "The barrier for holes is the channel's valence edge less the insulator's, and that for electrons is the insulator's conduction edge less the channel's. By our own rule, the glass's valence edge passes over one filled level for every 20 anions, which in oxides usually puts it 0.2 to 0.7 eV under the highest, and with nitrogen can put it further. Its conduction edge passes over up to as many empty levels that are spread over fewer than ten atoms.", "notes_on_the_results": {"why_null": "Most of this design's stacks have no gap, so charge can cross their interfaces and pin the line-up. The mean barriers are left null, as are those of each stack with no gap."}, "run_times": ["r²SCAN and HSE06 on the channel in our DFT code, 2 runs (3 to 12 atoms): 8 to 30 s each on 16 vCPUs (AMD EPYC, Intel Xeon).", "melt, quench and vibrations of the glass with PET-MAD, 6 runs (99 atoms): 923 to 1,396 s each on 4 vCPUs (AMD EPYC, Intel Xeon).", "r²SCAN relaxation of the glass in our DFT code, 6 runs (99 atoms): 155 to 805 s each on 16 vCPUs (AMD EPYC, Intel Xeon).", "levels of the glass in our DFT code, once with HSE06 and twice with dielectric-dependent PBE0, 6 runs (99 atoms): 366 to 593 s each on 16 vCPUs (AMD EPYC).", "melt and quench of the film with PET-MAD, 16 runs (120 atoms): 720 to 1,402 s each on 4 vCPUs (AMD EPYC, Intel Xeon).", "relaxation of the sheet on the film with PET-MAD and D3, 16 runs (156 atoms): 242 to 757 s each on 4 vCPUs (AMD EPYC, Intel Xeon).", "r²SCAN+rVV10 relaxation of the stack in our DFT code, 16 runs (156 atoms): 91 to 302 s each on 16 vCPUs (AMD EPYC)."]}